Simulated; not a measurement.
{"formula": "SrLaAg4", "space_group": "Immm", "property": "optical response and colour of a metal", "method": {"name": "r²SCAN", "program": "dft", "known_error": "In our tests on 21 metals, its reflectance near 633 nm missed the measured one by 4 percentage points in the median, but by 19 to 28 in copper, TiN and AuAl₂, and in an earlier test by 38 in VN."}, "notes": ["The spectrum is that of independent particles, without local fields or spin–orbit coupling. The free electrons' damping isn't calculated, but taken as 0.1 eV. The transitions between bands are smeared by 0.1 eV, and their lifetimes, which would smooth peaks and dips, are left out.", "A reflectance is a flat surface's at normal incidence, and the colour is that of its mirror reflection in daylight. They and ε are means over polarisations. The film is free-standing and has that mean ε, and the sunlight is AM1.5G. The sphere is far smaller than the wavelength, and a value for a range is a mean over photon energy.", "r²SCAN puts the filled d bands of Ag too high, so any transitions from them begin too low, in a true metal by some tenths of an eV. r²SCAN misplaces the f levels of La, so the transitions from or to them are unreliable.", "The lowest plasmon is taken as the first energy at which ε₁ rises through zero with an ε₂ under 2, or under 5 if that zero is sharp. The strongest peak of energy loss can lie far higher. Over 8 eV ε₁ often grazes zero, so the plasmon can be many eV wide, and another zero could have counted. Its energy hasn't been tested against measurement."], "values": {"unscreened_plasma_energy_of_free_electrons_eV": 4.2, "least_unscreened_plasma_energy_over_polarisations_eV": 3.47, "polarisation_of_plasmon_and_onset": "along a", "lowest_plasmon_eV": 9.23, "interband_onset_eV": null, "reflectance_percent": {"450 nm": 48, "550 nm": 63, "633 nm": 66, "650 nm": 67}, "permittivity_at_633_nm": {"ε1": -9.4, "ε2": 10}, "interband_ε2": {"0.5 eV": 74, "0.75 eV": 39, "1 eV": 25, "1.25 eV": 19, "1.5 eV": 18, "2 eV": 9.7, "3 eV": 5.8, "5 eV": 4.8}, "plasmonic_quality_−ε1/ε2_at_633_nm": 0.9, "colour_CIELAB": {"L*": 83, "a*": -2, "b*": 13, "C*": 13}, "sunlight_absorbed_by_an_opaque_piece_percent": 35, "daylight_through_a_10_nm_film_percent": 43, "width_of_hyperbolic_range_eV": 0.0, "absorption_of_a_small_sphere_in_water_um2_per_um3": {"400 to 700 nm": 36, "700 to 1350 nm": 6.0}, "mean_interband_ε2_from_800_to_2500_nm": 31}, "structure": {"cell": {"a": 4.756, "b": 7.841, "c": 8.27}, "sites": [["Sr", "2a", 0, 0, 0], ["La", "2d", 0.5, 0, 0.5], ["Ag", "8l", 0, 0.2372, 0.3332]], "relaxed_in": "r²SCAN", "starting_structure": "a calculated one from the Alexandria database"}, "ground_state": {"method": "r²SCAN", "program": "dft", "energy_above_hull_meV_per_atom": 22, "magnetic_order": "none"}, "notes_on_the_results": {"notes": ["The free electrons' plasma energy is 4.20 eV (4.7 along a, 3.5 along b and 4.4 along c). The plasmon is given for light polarised along a, where the crystal conducts best. That polarisation's ε₁ first rises through zero at 4.07 eV, but with an ε₂ of 3.2 that is too damped to count as a plasmon. With such a loss a zero counts only if its width is under a fifth of its energy, and this one's width is 2.56 eV. The lowest zero that is sharp, or has little loss, is the plasmon at 9.23 eV.", "Up to 8 eV, the mean ε₂ of the transitions between bands has local peaks of 5.0 at 5.2 eV and 2.7 at 7.3 eV. For light polarised along a, the ε₂ of the transitions between bands is already over 1 at 0.3 eV, the lowest energy that is looked at, so no onset is given. A clear window, in which it stays under 1 just above the plasmon, is looked for only where the plasmon lies under 5 eV.", "At 633 nm, by axis, ε is −12 + 9.4i along a, −5.5 + 12i along b and −11 + 10i along c. Depending on the polarisation, it reflects 73% along a, 57% along b and 69% along c, a contrast of 16 points.", "Between 0.5 and 5 eV, a small sphere of it in water absorbs with its most prominent peak at 3.72 eV, where its cross-section for each volume is 79 μm² per μm³ and ε is −1.9 + 3.5i for the polarisation that absorbs most. The sphere's plasmon needs ε₁ near −3.5 and a small ε₂.", "From 5.26 eV to 5.70 eV, ε₁ is negative for one polarisation and positive for another, and that is the widest of several such stretches. But to count as hyperbolic it has to be larger in size than ε₂ in both, and no such range is 0.05 eV wide. Within that stretch it comes nearest at 5.31 eV, where ε is −0.14 + 4.9i along a, 0.23 + 4.6i along b and −0.26 + 5.2i along c."]}, "run_times": {"this_property": ["r²SCAN single point with independent-particle optics (6 atoms, 384 k-points, 96-point k-mesh for the optics, 110 bands, k·p interpolation between the k-points): 70 s on 4 vCPUs (AMD EPYC)."]}}